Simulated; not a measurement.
{"formula": "Nd3IrO7", "space_group": "Pm", "property": "band gap", "method": {"name": "HSE06, without phonons or spin–orbit coupling", "program": "our DFT code", "known_error": "In our one test on a magnet of a 4d or 5d metal HSE06's gap was about 2 eV wider than the measured one, and in 44 magnetic insulators of 3d metals it missed by 0.7 eV on average."}, "notes": ["Whether the gap is direct is judged in the zone of the magnetic cell, which is twice as large as the crystal's primitive cell and folds its bands.", "Real 4f levels can lie within the gap, and absorb light below it.", "Spin–orbit coupling, which is left out, may change this gap.", "An atomic sphere holds only a third to three quarters of a 4d or 5d ion's spin.", "The remaining notes are on the crystal's structure and ground state.", "The crystal's structure is within 0.1 Å of space group Amm2.", "Nd is calculated as trivalent, with its 4f electrons held in the core, so their moment and levels are left out. Its PAW file is pslibrary's, regenerated with an added f projector that was set by agreement with VASP.", "The ground state's values with spin–orbit coupling are our DFT code's without it, plus the changes that VASP finds in r²SCAN, since our DFT code can't add it with our PAW files that hold 4f electrons in the core.", "The magnetic orders were compared without spin–orbit coupling, which is strong on Ir, and can change which is lowest.", "r²SCAN can choose the wrong magnetic order, or give one to a crystal that really has none."], "caution": "Some of these results are doubtful; see the notes after them.", "structure": {"cell": {"a": 6.606, "b": 7.492, "c": 6.698, "beta": 110.81}, "sites": [["Nd", "1a", 0, 0, 0], ["Nd", "1a", 0.4352, 0, 0.5621], ["Nd", "1b", 0.0528, 0.5, 0.1584], ["Nd", "1b", 0.6064, 0.5, 0.6171], ["Nd", "2c", 0.5565, 0.2473, 0.1203], ["Ir", "2c", 0.0186, 0.2515, 0.5791], ["O", "1a", 0.1075, 0, 0.6736], ["O", "1a", 0.3678, 0, 0.1992], ["O", "1a", 0.6266, 0, 0.9233], ["O", "1b", 0.4219, 0.5, 0.2477], ["O", "1b", 0.6735, 0.5, 0.9757], ["O", "1b", 0.922, 0.5, 0.4829], ["O", "2c", 0.0653, 0.2918, 0.8829], ["O", "2c", 0.3128, 0.2959, 0.6135], ["O", "2c", 0.7093, 0.2095, 0.5226], ["O", "2c", 0.9519, 0.2114, 0.2642]], "relaxed_in": "r²SCAN", "starting_structure": "a calculated one from the Materials Project"}, "values": {"band_gap_eV": 1.37, "gap_type": "indirect", "least_direct_gap_eV": 1.45, "band_gap_with_spin_orbit_eV": null, "sizes_of_the_largest_moments_within_atomic_spheres_μB": {"Ir": 0.87, "O": 0.24}}, "ground_state": {"method": "r²SCAN", "program": "our DFT code", "energy_above_hull_meV_per_atom": 10, "band_gap_eV": 0.24, "band_gap_with_spin_orbit_eV": 0.27, "magnetic_order_without_4f_moments": "antiferromagnetic"}, "notes_on_the_results": {"notes": ["HSE06 can hold up moments and open a false gap in a compound of a 4d or 5d metal that is really a metal, as many ruthenates and molybdates are.", "HSE06 with spin–orbit coupling isn't set up here for magnets. The change that the coupling makes in VASP's r²SCAN would leave a gap of 1.40 eV, but what it does to this partly filled shell there needn't hold in HSE06.", "The remaining notes are on the crystal's structure and ground state.", "The crystal's relaxation began in space group Cmcm with 22 atoms in the primitive cell, and didn't keep that symmetry.", "The crystal lies 10 meV per atom above another structure of this formula, one from the Materials Project in space group P2_1/c.", "The pattern of the opposed spins is in doubt, since the order that was lowest in rougher runs seems to lack a change of structure by which the ground state gained.", "The ground state's band edges weren't searched for again with spin–orbit coupling, so its gap with that may be too wide.", "By the formula's charges, its Ir has four 5d electrons, and in an octahedron spin–orbit coupling usually leaves such an ion with no moment (J = 0). So the real crystal may well have no moments on Ir, and no order of them. In our tests K₂OsBr₆ and Ba₂YIrO₆ kept their moments even with the coupling, though both are really non-magnetic (Warzanowski et al., doi:10.1103/PhysRevB.108.125120, 2023; and Hammerath et al., arXiv:1707.06027, 2017)."]}, "run_times": {"this_property": ["Our DFT code, HSE06 single point with band energies, 2 runs (44 atoms, 18 k-points, spin-polarised): 22 min (bands at 4 k-points) and 25 min (bands at 5 k-points) on 32 vCPUs (AMD EPYC)."]}}